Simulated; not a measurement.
{"formula": "K2FeGeTe4", "space_group": "I-42m", "property": "effective masses", "method": {"name": "r²SCAN+rVV10 without spin–orbit coupling or phonons, as the bare bands' conductivity masses, averaged over each edge's carriers at 300 K", "program": "The DFT code and BoltzTraP2 26.3.1", "known_error": "We have no test on magnets, whose masses depend strongly on the functional."}, "notes": ["A carrier's mass is the harmonic mean over directions.", "The distance to the next band is the least at one k-point, among the states within 0.1 eV of the edge.", "A density-of-states mass is that of one band with both spins which would hold as many carriers.", "Spin–orbit coupling on its heavy atoms can change the masses markedly.", "The moments are held in their order, which a real crystal may have lost at 300 K. Another order, even of nearly the same energy, can halve or double a heavy mass.", "Coordinates of k are in the reciprocal axes of the conventional cell.", "The remaining notes are on the crystal's structure and ground state.", "r²SCAN+rVV10 can choose the wrong magnetic order, or give one to a crystal that really has none."], "caution": "Some of these results are doubtful; see the notes after them.", "structure": {"cell": {"a": 8.484, "c": 7.026}, "sites": [["K", "4c", 0, 0.5, 0], ["Fe", "2a", 0, 0, 0], ["Ge", "2b", 0, 0, 0.5], ["Te", "8i", 0.1644, 0.1644, 0.2526]], "relaxed_in": "r²SCAN+rVV10", "starting_structure": "a calculated one from the Alexandria database"}, "values": {"electron_mass_mₑ": 0.39, "electron_masses_by_direction_mₑ": {"in the ab plane": 0.35, "along c": 0.51}, "electron_density_of_states_mass_mₑ": 0.24, "effective_density_of_conduction_states_at_300_K_per_cm3": 2.9e+18, "conduction_bottom_at": "zone-boundary point k = (1, 0, 0)", "distance_to_the_next_conduction_band_of_its_spin_eV": 2.68, "distance_to_the_conduction_bottom_of_the_other_spin_eV": 0.25, "hole_mass_mₑ": 1.1, "hole_masses_by_direction_mₑ": {"in the ab plane": 14, "along c": 0.38}, "hole_density_of_states_mass_mₑ": 4.9, "effective_density_of_valence_states_at_300_K_per_cm3": 2.7e+20, "valence_top_at": "zone-boundary point k = (0.5, 0, 0.5)", "distance_to_the_next_valence_band_of_its_spin_eV": 0.93, "distance_to_the_valence_top_of_the_other_spin_eV": 0.32}, "ground_state": {"method": "r²SCAN+rVV10", "program": "dft", "energy_above_hull_meV_per_atom": 20, "magnetic_order": "ferromagnetic"}, "notes_on_the_results": {"notes": ["HSE06 puts the valence top near k = (0.33, 0.33, 0), so the holes' masses may differ from these.", "The gap of these bands, 0.21 eV, is well under HSE06's, 1.00, but HSE06 can overstate the gaps of such compounds, so either may be the nearer.", "The real crystal may be a metal, without these band edges.", "The remaining notes are on the crystal's structure and ground state.", "A distortion to a lower symmetry shifts atoms by up to 0.02 Å, which is averaged out in the structure that is given.", "Calculated moments can open a gap as narrow as this crystal's in one that is really a metal, as r²SCAN's do in TaSe₂, though a real gap may also be wider."]}, "run_times": {"this_property": ["r²SCAN+rVV10 single point with band energies, 6 runs (8 atoms, 192 k-points, spin-polarised): from 37 s (bands at 46 k-points) to 3.2 min (bands at 320 k-points) on 16 vCPUs (Intel Xeon), summing to 7.0 min.", "BoltzTraP2, band interpolation and Boltzmann transport (8 atoms, 5 bands, 585 irreducible k-points): 22 s on 4 vCPUs (Intel Xeon).", "Together these used 1.9 vCPU-hours."]}}